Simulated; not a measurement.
{"formula": "BiSCl", "space_group": "Pnma", "property": "relaxed structure and ground state", "method": {"name": "RPBE", "program": "dft", "in_general": "The crystal is relaxed with density functional theory in a plane-wave PAW code, using RPBE, a GGA functional, with spin. DFT starts from a learned potential's guess (PET-MAD or PET-OMat) where that lies near the starting structure, and from the starting structure too where the guess goes far. A few collinear magnetic orders are tried wherever a moment survives, and the relaxation keeps the starting symmetry unless such an order lowers it. All this is at 0 K, for perfectly ordered crystals, without zero-point energy, spin–orbit coupling, a Hubbard U or long-range dispersion forces.", "caveats": ["Spin–orbit coupling, which is left out, may narrow this gap. In our tests on 266 insulators with bismuth, pooled over methods from PBE and r²SCAN to hybrids and G₀W₀, it took 0.45 eV off the gap in the median, and up to 1.7."]}, "caution": "Some of these results are doubtful; see the notes after them.", "structure": {"cell": {"a": 8.429, "b": 4.104, "c": 13.23}, "sites": [["Bi", "4c", 0.0557, 0.25, 0.1211], ["S", "4c", 0.3162, 0.25, 0.5029], ["Cl", "4c", 0.1066, 0.25, 0.7655]], "relaxed_in": "RPBE", "starting_structure": "a measured one from the Crystallography Open Database", "before_relaxation": {"space_group": "Pnma", "cell": {"a": 7.751, "b": 3.995, "c": 9.992}, "sites": [["Bi", "4c", 0.1397, 0.25, 0.1323], ["S", "4c", 0.3214, 0.25, 0.4514], ["Cl", "4c", 0.0194, 0.25, 0.6927]]}}, "values": {"volume_Å3_per_atom": 38.14, "density_g_per_cm3": 4.01, "formation_energy_eV_per_atom": -0.641, "band_gap_eV": 2.11, "least_direct_gap_eV": 2.11, "magnetic_order": "none"}, "measured": ["The calculation began from the structure of COD 8103601 (Voutsas and Rentzeperis, Zeitschrift für Kristallographie 152, 109, 1980)."], "notes_on_the_results": {"notes": ["Relaxed BiSCl: space group Pnma, 12 atoms in the primitive cell, 38.14 Å³ per atom, 4.01 g/cm³", "Neighbours: Bi has 3 S (1 at 2.60 and 2 at 2.80 Å) and 2 Cl at 2.89 Å [BiS₃Cl₂ square pyramid]. S has 3 Bi (1 at 2.60 and 2 at 2.80 Å). Cl has 2 Bi at 2.89 Å (91° apart). The shortest Bi–Bi distance is 3.92 Å.", "The strongest bonds, judged by their lengths, form chains, and the shortest contact between those is S–Cl at 3.90 Å.", "DFT ends in this structure from a learned potential's guess, which lay near the starting structure.", "Formation energy: −0.641 eV per atom, from rhombohedral Bi (space group R-3m), orthorhombic S₈ (space group Fddd) and Cl₂ molecules.", "Magnetism: no moments survive from a start with parallel spins.", "Band gap (RPBE): 2.11 eV, direct, at Γ. Spin–orbit coupling, which is left out, may narrow this gap. In our tests on 266 insulators with bismuth, pooled over methods from PBE and r²SCAN to hybrids and G₀W₀, it took 0.45 eV off the gap in the median, and up to 1.7."], "on_the_method": {"caveats": ["Its layers, chains or molecules are all but unbound in this functional, so its volume probably depends on where the relaxation stopped."]}}, "run_times": {"this_calculation": ["RPBE single point (12 atoms, 36 k-points, spin-polarised): 7 s on 4 vCPUs (AMD EPYC).", "RPBE relaxation, 2 runs (12 atoms): 13 s (30 k-points, 6 steps) and 31 s (36 k-points, 16 steps) on 4 vCPUs (AMD EPYC).", "RPBE relaxation (12 atoms, 84 k-points, 2 steps): 5 s on 16 vCPUs (AMD EPYC).", "RPBE single point with band energies, 2 runs (12 atoms, 30 k-points): 5 s (bands at 4 k-points) and 13 s (bands at 48 k-points) on 4 vCPUs (AMD EPYC).", "Together these used 5.9 vCPU-minutes."]}}